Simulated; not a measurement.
{"material": "amorphous SiO₂/largely crystalline HfO₂ with an oxide layer of 50% Ra and 50% Zr, at 10.9×10¹⁴ cations/cm²", "family": "thinner and thicker dipole layers between amorphous silica and largely crystalline hafnia", "design": {"dopant": "Ra", "codopant": "Zr", "share": 50, "cations": 12}, "added_cations_1e14_per_cm2": {"Ra": 5.44, "Zr": 5.44}, "method": "Learned potentials made this structure. NEP89 quenched the two films, and PET-MAD relaxed them, and then, with every mass set to 25 u, melted the middle of the stack at 5000 K, held it at 3200 K for 4.5 ps, cooled it to 1400 K in 9 ps and then to 100 K, and relaxed it. r²SCAN at 500 eV (PAW, Γ point, dipole correction) then relaxed it for up to 12 steps, towards 0.12 eV/Å. Atoms tagged 0 stayed where the potentials put them, and those tagged 2 moved as one body. The undoped stacks' and crystalline oxides' values were calculated beforehand in the DFT code, with the same PAW files. A threshold shift is the vacuum step of a blank, which is the same stack with a layer of HfO₂, less this stack's. The blank's layer has as many cations as this one. What HSE06 adds to the blank is taken from a blank with eight. No cell was tested for whether bonds still join the silica to the hafnia.", "check_against_measurements": "At this dose the method failed its check. With La, Al and Y, mean shifts from the blank were 0.37 V off, where predicting no shift gives 0.29, though the three came out in the measured order. From the stack with no layer, which wasn't the check's zero, they were 0.20 V off. The measured values were interpolated or scaled from other doses, and the other elements and quantities are unchecked at this one. No measured shift was compared for Ra. No measured shift was compared for Zr.", "limits": "There is no silicon channel, gate metal or fixed charge, and the layer was put at the interface by hand. The potentials have no explicit long-range electrostatics. PET-MAD's energies favour large dipoles more than r²SCAN's do, so it probably exaggerates differences between layers. The slab's free faces can set its gap. The melt's height is fixed by an assumed volume for each oxide, which the added thickness mostly repeats.", "note": "This is one small glass. Its step scatters from glass to glass by 0.6 to 1.2 V, depending on the layer, so only the mean of many is a prediction. A state's shares are as the DFT code divides it among the atoms, and another division would give other shares.", "zero_of_the_shifts": "The blank only adds HfO₂ to HfO₂, which should shift nothing, yet its vacuum step lies 0.41 ± 0.05 V from that of the stack with no layer, for an unknown cause. So the zero of these shifts is unsure by about that much, and those from the blank were mostly more negative than the measured ones.", "threshold_shift_of_all_cells_V": {"mean": -0.946, "standard_error": 0.072, "cells": 127, "mean_from_the_stack_with_no_layer": -0.534}, "r2SCAN": {"vacuum_step_hafnia_less_silica_eV": -1.321, "slab_gap_eV": 3.694, "highest_filled_state_shares": {"Si": 0.0, "O": 0.92, "Hf": 0.04, "Ra": 0.03, "Zr": 0.0}, "lowest_empty_state_shares": {"Si": 0.01, "O": 0.54, "Hf": 0.09, "Ra": 0.31, "Zr": 0.05}, "threshold_shift_V": -0.929, "largest_force_left_eV_per_angstrom": 0.116, "dopants": {"Ra": {"effective_coordination_number": 5.24, "oxygen_bond_angstrom": 2.76, "share_of_its_oxygens_on_Si": 0.29, "share_of_its_oxygens_on_Hf": 0.46}, "Zr": {"effective_coordination_number": 4.93, "oxygen_bond_angstrom": 2.052, "share_of_its_oxygens_on_Si": 0.55, "share_of_its_oxygens_on_Hf": 0.09}}, "Si_O_Si_bridges": 42, "oxygens_on_one_Si": 12, "O_O_bonds": 0}, "structure_from_the_learned_potentials": {"cell_angstrom": [10.5, 10.5, 31.0], "elements": "Si O O O O Si Si O O O Si O Si O O Si Si O Si Si O O O O O O O Si O O Si O O O O O O O Si O Si Si O O Si O Si O O O O Si O O O O Si O O O Si O O Si O O Si O O Si Si Si O Hf Hf O O O O O O O O Hf O Hf O O O O O Hf O Hf O Hf O O O O O Hf Hf O O Hf Hf O O O O O Hf Hf O O O O Hf Hf O O O O Hf Hf O O O O Hf Hf O O Hf Hf O Hf Hf O O O Hf O O Ra O Ra Zr Zr O O Ra Zr Ra O Zr O O O Ra O O O Ra O Zr O O Zr O O O O", "tags": "000001011011011100101010101100101100001101100101011011011110000110100100221222121111112221212121122121112212111222111122122112111222222112212211111111111111111111111111111111", "positions_angstrom": [[2.89, 8.423, 5.726], [7.888, 6.806, 6.074], [8.286, 2.009, 7.053], [9.665, 8.575, 5.578], [4.387, 8.602, 5.151], [9.537, 1.92, 12.155], [6.776, 9.222, 8.608], [4.187, 3.442, 9.726], [9.301, 6.003, 13.033], [8.072, 8.752, 7.744], [8.593, 7.361, 13.508], [8.484, 7.459, 10.219], [1.938, 3.24, 6.793], [7.138, 10.4, 9.619], [8.241, 1.788, 11.203], [8.177, 5.944, 9.663], [1.843, 8.073, 8.267], [3.144, 2.26, 6.314], [6.713, 3.634, 14.509], [1.388, 6.0, 6.268], [5.847, 1.881, 10.534], [4.971, 0.527, 5.561], [2.539, 6.969, 12.595], [1.742, 9.541, 5.369], [6.586, 5.794, 9.52], [8.966, 5.626, 8.263], [7.254, 4.492, 13.239], [8.652, 4.667, 12.414], [0.643, 9.047, 7.726], [0.4, 2.81, 6.489], [0.272, 0.576, 9.948], [2.182, 4.626, 6.03], [9.097, 8.607, 12.526], [6.698, 10.477, 12.327], [7.006, 9.18, 5.316], [5.868, 2.868, 6.005], [1.496, 6.551, 7.8], [10.315, 5.756, 5.97], [3.335, 5.707, 11.902], [4.094, 5.762, 8.729], [8.16, 8.385, 6.15], [7.001, 0.787, 10.961], [5.83, 8.134, 9.479], [10.125, 0.452, 6.098], [8.85, 5.644, 6.639], [2.428, 5.054, 10.644], [0.329, 9.528, 6.188], [2.662, 7.932, 9.632], [4.987, 1.571, 8.065], [9.633, 3.425, 12.728], [0.495, 7.781, 10.877], [9.874, 1.693, 7.07], [1.739, 10.458, 10.122], [3.725, 4.562, 12.912], [2.157, 7.042, 5.291], [4.628, 6.528, 11.2], [5.205, 6.626, 9.659], [8.566, 4.859, 10.816], [6.088, 4.341, 15.847], [5.635, 9.435, 7.481], [4.702, 1.822, 6.472], [6.578, 3.609, 8.367], [3.113, 8.473, 7.343], [9.583, 8.43, 10.919], [5.938, 9.919, 14.72], [1.97, 3.516, 8.378], [3.063, 4.545, 9.24], [10.328, 1.296, 8.555], [8.047, 4.34, 6.175], [5.478, 2.664, 9.147], [7.188, 3.207, 6.897], [5.518, 9.542, 5.868], [3.468, 2.292, 24.022], [10.467, 0.821, 25.414], [1.716, 7.723, 20.359], [6.963, 2.291, 24.026], [5.212, 4.778, 25.791], [5.218, 7.22, 25.842], [5.199, 8.938, 22.15], [5.219, 10.028, 25.788], [6.966, 6.389, 20.029], [6.947, 8.995, 20.13], [5.239, 6.202, 21.867], [3.485, 10.343, 21.692], [0.089, 3.81, 20.165], [10.473, 5.171, 21.731], [10.464, 4.819, 23.834], [10.462, 7.542, 24.029], [10.473, 10.07, 23.83], [8.71, 8.941, 22.159], [1.72, 10.025, 25.785], [5.232, 7.62, 20.31], [3.465, 4.82, 23.836], [3.443, 5.175, 21.735], [10.465, 2.294, 24.028], [6.964, 5.052, 21.671], [10.412, 9.048, 20.25], [3.466, 7.54, 24.032], [8.713, 4.779, 25.79], [1.715, 3.717, 22.217], [6.97, 7.538, 24.023], [1.722, 2.455, 20.656], [8.683, 7.656, 20.327], [8.688, 6.202, 21.866], [1.72, 1.967, 25.838], [3.468, 0.821, 25.413], [4.999, 2.607, 20.318], [8.712, 7.223, 25.849], [10.473, 6.5, 20.089], [8.526, 0.919, 21.409], [8.842, 7.893, 18.271], [3.472, 10.065, 23.831], [6.966, 6.072, 25.418], [8.714, 3.409, 24.317], [5.106, 3.68, 22.109], [7.958, 2.821, 15.28], [3.31, 3.818, 20.155], [5.043, 7.661, 18.232], [6.964, 0.823, 25.417], [8.715, 8.658, 24.314], [1.738, 1.0, 22.056], [1.713, 4.775, 25.79], [8.72, 10.032, 25.782], [3.438, 6.482, 20.103], [8.899, 2.609, 20.353], [1.715, 8.656, 24.314], [1.734, 9.002, 22.096], [3.304, 1.264, 20.049], [3.522, 9.043, 20.183], [5.213, 1.972, 25.844], [5.215, 3.411, 24.316], [5.218, 8.657, 24.315], [1.709, 7.217, 25.844], [6.966, 10.068, 23.833], [10.461, 6.071, 25.42], [6.954, 10.14, 21.76], [5.406, 0.926, 21.405], [1.716, 3.409, 24.314], [3.463, 6.07, 25.421], [8.734, 10.252, 15.581], [8.714, 1.971, 25.843], [6.967, 4.816, 23.835], [10.471, 10.346, 21.731], [6.966, 3.466, 20.312], [1.702, 6.253, 21.941], [4.001, 5.296, 17.423], [4.183, 8.108, 14.712], [10.01, 10.27, 17.901], [6.943, 2.694, 17.234], [7.326, 0.839, 14.58], [9.381, 7.764, 14.871], [9.376, 0.892, 13.397], [3.589, 2.101, 12.314], [2.246, 8.839, 11.307], [6.936, 8.078, 16.533], [5.897, 2.351, 13.927], [2.284, 7.756, 14.527], [0.308, 1.672, 11.196], [9.637, 9.954, 10.35], [6.611, 0.937, 16.614], [3.542, 9.689, 17.646], [5.25, 2.824, 18.316], [1.142, 9.249, 15.687], [1.66, 7.986, 18.377], [0.039, 6.133, 17.383], [6.998, 7.449, 13.587], [5.43, 8.825, 13.2], [1.312, 9.272, 13.13], [8.8, 3.687, 22.137], [10.218, 9.621, 14.302], [3.98, 9.594, 12.12], [8.57, 2.432, 18.354], [0.132, 1.274, 20.101], [2.078, 6.306, 15.773]]}, "structure_after_r2SCAN": {"cell_angstrom": [10.5, 10.5, 31.0], "elements": "Si O O O O Si Si O O O Si O Si O O Si Si O Si Si O O O O O O O Si O O Si O O O O O O O Si O Si Si O O Si O Si O O O O Si O O O O Si O O O Si O O Si O O Si O O Si Si Si O Hf Hf O O O O O O O O Hf O Hf O O O O O Hf O Hf O Hf O O O O O Hf Hf O O Hf Hf O O O O O Hf Hf O O O O Hf Hf O O O O Hf Hf O O O O Hf Hf O O Hf Hf O Hf Hf O O O Hf O O Ra O Ra Zr Zr O O Ra Zr Ra O Zr O O O Ra O O O Ra O Zr O O Zr O O O O", "tags": "000001011011011100101010101100101100001101100101011011011110000110100100221222121111112221212121122121112212111222111122122112111222222112212211111111111111111111111111111111", "positions_angstrom": [[2.89, 8.423, 5.726], [7.888, 6.806, 6.074], [8.286, 2.009, 7.053], [9.665, 8.575, 5.578], [4.387, 8.602, 5.151], [9.476, 2.048, 12.111], [6.776, 9.222, 8.608], [4.181, 3.48, 9.69], [9.102, 6.103, 13.011], [8.072, 8.752, 7.744], [8.467, 7.495, 13.474], [8.426, 7.534, 10.145], [1.938, 3.24, 6.793], [7.108, 10.386, 9.655], [8.184, 1.83, 11.171], [8.142, 6.01, 9.61], [1.843, 8.073, 8.267], [3.144, 2.26, 6.314], [6.47, 3.856, 14.284], [1.388, 6.0, 6.268], [5.791, 1.886, 10.523], [4.971, 0.527, 5.561], [2.535, 7.046, 12.56], [1.742, 9.541, 5.369], [6.559, 5.838, 9.425], [8.966, 5.626, 8.263], [7.038, 4.584, 12.946], [8.522, 4.771, 12.325], [0.643, 9.047, 7.726], [0.4, 2.81, 6.489], [0.256, 0.64, 9.97], [2.182, 4.626, 6.03], [8.969, 8.682, 12.437], [6.616, 10.581, 12.377], [7.006, 9.18, 5.316], [5.868, 2.868, 6.005], [1.496, 6.551, 7.8], [10.315, 5.756, 5.97], [3.32, 5.766, 11.878], [4.059, 5.791, 8.685], [8.16, 8.385, 6.15], [6.947, 0.815, 10.976], [5.796, 8.158, 9.462], [10.125, 0.452, 6.098], [8.85, 5.644, 6.639], [2.413, 5.078, 10.629], [0.329, 9.528, 6.188], [2.654, 7.969, 9.634], [4.987, 1.571, 8.065], [9.518, 3.555, 12.678], [0.442, 7.819, 10.786], [9.874, 1.693, 7.07], [1.728, 10.538, 10.147], [3.718, 4.634, 12.889], [2.157, 7.042, 5.291], [4.61, 6.537, 11.148], [5.172, 6.652, 9.617], [8.562, 4.934, 10.734], [5.971, 4.698, 15.59], [5.635, 9.435, 7.481], [4.702, 1.822, 6.472], [6.578, 3.609, 8.367], [3.113, 8.473, 7.343], [9.533, 8.484, 10.871], [5.691, 10.205, 14.805], [1.97, 3.516, 8.378], [3.046, 4.578, 9.226], [10.328, 1.296, 8.555], [8.047, 4.34, 6.175], [5.465, 2.679, 9.14], [7.188, 3.207, 6.897], [5.518, 9.542, 5.868], [3.402, 3.309, 23.864], [10.402, 1.839, 25.257], [1.678, 8.691, 20.212], [6.898, 3.309, 23.869], [5.147, 5.796, 25.634], [5.153, 8.238, 25.685], [5.123, 9.938, 22.014], [5.154, 11.046, 25.63], [6.927, 7.331, 19.895], [6.884, 9.939, 20.018], [5.183, 7.173, 21.716], [3.423, 11.303, 21.508], [0.007, 4.782, 19.956], [10.41, 6.134, 21.573], [10.399, 5.837, 23.677], [10.396, 8.56, 23.872], [10.407, 11.088, 23.673], [8.654, 9.942, 22.026], [1.654, 11.043, 25.628], [5.17, 8.582, 20.151], [3.399, 5.838, 23.678], [3.38, 6.148, 21.57], [10.4, 3.312, 23.871], [6.911, 6.019, 21.512], [10.363, 10.02, 20.12], [3.4, 8.558, 23.874], [8.648, 5.796, 25.633], [1.642, 4.698, 22.05], [6.904, 8.556, 23.866], [1.649, 3.413, 20.508], [8.628, 8.625, 20.224], [8.623, 7.17, 21.762], [1.654, 2.985, 25.68], [3.403, 1.839, 25.255], [4.939, 3.564, 20.177], [8.646, 8.241, 25.692], [10.42, 7.474, 20.019], [8.454, 1.899, 21.252], [8.823, 8.778, 18.232], [3.406, 11.083, 23.674], [6.9, 7.09, 25.261], [8.648, 4.426, 24.159], [5.037, 4.658, 21.962], [7.766, 3.076, 15.046], [3.258, 4.789, 19.97], [5.002, 8.512, 18.142], [6.899, 1.841, 25.26], [8.65, 9.676, 24.157], [1.656, 1.99, 21.91], [1.648, 5.793, 25.633], [8.654, 11.049, 25.625], [3.374, 7.436, 19.974], [8.83, 3.552, 20.15], [1.649, 9.674, 24.157], [1.692, 9.999, 21.942], [3.243, 2.247, 19.939], [3.483, 10.016, 19.998], [5.148, 2.99, 25.687], [5.149, 4.429, 24.159], [5.153, 9.674, 24.158], [1.644, 8.235, 25.686], [6.901, 11.086, 23.676], [10.395, 7.089, 25.262], [6.89, 11.116, 21.606], [5.361, 1.902, 21.244], [1.651, 4.427, 24.157], [3.397, 7.088, 25.264], [8.547, 10.427, 15.504], [8.648, 2.989, 25.686], [6.901, 5.834, 23.678], [10.396, 11.341, 21.558], [6.907, 4.436, 20.167], [1.651, 7.226, 21.817], [3.947, 6.108, 17.346], [4.078, 8.224, 14.802], [10.066, 11.006, 17.72], [6.798, 3.229, 17.037], [7.143, 1.086, 14.613], [9.292, 7.904, 14.815], [9.362, 1.062, 13.38], [3.478, 2.195, 12.169], [2.191, 8.882, 11.29], [6.983, 8.402, 16.548], [5.652, 2.519, 13.858], [2.18, 7.955, 14.45], [0.258, 1.791, 11.164], [9.62, 10.022, 10.345], [6.463, 1.385, 16.605], [3.593, 10.428, 17.286], [5.216, 3.641, 18.183], [1.07, 9.593, 15.517], [1.605, 8.872, 18.245], [-0.033, 6.89, 17.444], [6.881, 7.646, 13.632], [5.315, 9.008, 13.319], [1.1, 9.261, 13.006], [8.757, 4.65, 21.969], [10.073, 9.783, 14.237], [3.845, 9.694, 12.218], [8.424, 3.219, 18.191], [0.062, 2.237, 19.934], [1.879, 6.574, 15.713]]}, "run_times": ["melt and quench of 2 cells with the learned potential PET-MAD, 64 runs (174 atoms): 2,303 to 6,166 s each on 4 vCPUs (AMD EPYC, Intel Xeon).", "r²SCAN relaxation, 127 runs (174 atoms): 258 to 2,136 s each on 16 vCPUs (AMD EPYC, Intel Xeon).", "HSE06 single point, 4 runs (174 atoms): 678 to 1,135 s each on 16 vCPUs (AMD EPYC)."]}